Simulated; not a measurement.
{"formula": "C14H14N4O4Zn", "space_group": "Cc", "property": "band gap under pressure", "method": {"name": "r²SCAN+rVV10, from cells of slightly less and more volume with the shape and atoms relaxed, at 0 K", "program": "dft", "known_error": "In our tests of r²SCAN on nine mostly stiff crystals without moments, the gap's dE/d ln V was on average 1.0 eV from the measured one and its dE/dP 7 meV per GPa, though a soft crystal's error per GPa can be many times that."}, "notes": ["The remaining notes are on the crystal's structure and ground state.", "The gap in r²SCAN+rVV10 is typically 20 to 30% too narrow, by our tests."], "caution": "The crystal's structure or ground state is in some doubt; see the notes after the results.", "values": {"gap_slope_with_pressure_meV_per_GPa": -91.0, "gap_slope_with_log_volume_eV": 1.14, "least_direct_gap_slope_with_log_volume_eV": 1.14, "hydrostatic_bulk_modulus_GPa": 12.6}, "structure": {"cell": {"a": 15.269, "b": 11.624, "c": 9.585, "beta": 118.58}, "sites": [["Zn", "4a", -0.0021, 0.1787, -0.0049], ["C", "4a", 0.0284, 0.289, 0.6031], ["C", "4a", 0.0409, 0.262, 0.7507], ["C", "4a", 0.1014, 0.0205, 0.4644], ["C", "4a", 0.1007, 0.3568, 0.1876], ["C", "4a", 0.1338, 0.4391, 0.3262], ["C", "4a", 0.1696, 0.1078, 0.5066], ["C", "4a", 0.2039, 0.0843, 0.1877], ["C", "4a", 0.2332, 0.4958, 0.3729], ["C", "4a", 0.2596, 0.0994, 0.6499], ["C", "4a", 0.2767, 0.0007, 0.2408], ["C", "4a", 0.3179, 0.4105, 0.424], ["C", "4a", 0.3521, 0.2323, 0.0033], ["C", "4a", 0.372, 0.2607, 0.155], ["C", "4a", 0.4316, 0.2089, 0.9729], ["O", "4a", 0.0332, 0.2825, 0.1749], ["O", "4a", 0.1345, 0.3613, 0.0941], ["O", "4a", 0.3032, 0.3054, 0.4345], ["O", "4a", 0.403, 0.4503, 0.4547], ["N", "4a", 0.1168, 0.0749, 0.0533], ["N", "4a", 0.3231, 0.191, 0.6966], ["N", "4a", 0.4174, 0.1803, 0.8262], ["N", "4a", 0.4647, 0.2636, 0.2788], ["H", "4a", 0.0305, 0.0255, 0.3561], ["H", "4a", 0.0928, 0.3084, 0.5882], ["H", "4a", 0.0755, 0.5042, 0.2947], ["H", "4a", 0.1141, 0.2616, 0.8543], ["H", "4a", 0.1369, 0.3926, 0.4275], ["H", "4a", 0.1537, 0.1827, 0.4312], ["H", "4a", 0.2155, 0.163, 0.255], ["H", "4a", 0.2314, 0.4534, 0.7756], ["H", "4a", 0.2517, 0.4448, 0.9716], ["H", "4a", 0.2761, 0.2306, 0.908], ["H", "4a", 0.3189, 0.2446, 0.6083], ["H", "4a", 0.3118, 0.2827, 0.1799], ["H", "4a", 0.3454, 0.0131, 0.3505], ["H", "4a", 0.4736, 0.1882, 0.7969]], "relaxed_in": "r²SCAN+rVV10", "starting_structure": "a measured one from the Crystallography Open Database"}, "ground_state": {"method": "r²SCAN+rVV10", "program": "dft", "energy_above_hull_meV_per_atom": 191, "band_gap_eV": 3.49, "magnetic_order": "none"}, "notes_on_the_results": {"notes": ["With 2% less and more volume (steps of 0.02 in ln V), and the shape and atoms relaxed, the pressure changes by +0.27 and −0.23 GPa, which is a bulk modulus of 12.6 GPa. Each 1% of volume changes a by 0.21%, b by 0.84% and c by −0.13%, and the angles too.", "The r²SCAN+rVV10 gap changes by −21 meV when squeezed and by +24 meV when stretched, so dE/d ln V is 1.14 eV and dE/dP is −91.0 meV per GPa.", "The gap stays direct, so the least direct gap has nearly the same slope.", "The remaining notes are on the crystal's structure and ground state.", "Its volume ends 5% smaller than in the measured structure from which it began."]}, "run_times": {"this_property": ["r²SCAN+rVV10 relaxation in a fixed cell, 7 runs (74 atoms, 60 k-points): from 92 s (5 steps) to 4.3 min (10 steps) on 16 vCPUs, summing to 21 min.", "r²SCAN+rVV10 single point with band energies, 3 runs (74 atoms, 18 k-points): from 33 s (bands at 36 k-points) to 60 s (bands at 44 k-points) on 16 vCPUs (Intel Xeon), summing to 2.4 min.", "Together these used 6.2 vCPU-hours."]}}